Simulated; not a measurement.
{"formula": "Ni2AsSe2", "space_group": "P6_3/mmc", "property": "relaxed structure and formation energy", "method": {"name": "r²SCAN+rVV10", "program": "dft", "known_error": "On layered crystals in our tests, it missed measured formation enthalpies by 0.08 eV per atom and volumes by 1.9% on average. Its competing phases and elements may have used any of our builds. Put on one zero, their energies agreed within 0.13 meV per atom in nine of ten, but about one magnetic run in fifty ended in another state."}, "notes": ["A learned potential took the relaxation's first steps, and DFT finished it. No distortion of lower symmetry was looked for, except any that an order of spins or orbitals brings, so the crystal may be unstable against one.", "The hull is built from a list of measured and predicted phases of these elements, in the same method. Most of those were relaxed by a learned potential and then loosely by DFT, which in a few left the potential's cell as it was.", "In our tests the cohesive energies of 22 transition metals missed by 0.4 eV per atom on average, and a compound carries its elements' errors in proportion.", "The states at the Fermi level are averaged over about 0.1 eV.", "The formation energy is relative to ferromagnetic fcc Ni, grey As and trigonal Se.", "Our list of phases has no other structure of this formula, so none was compared."], "structure": {"cell": {"a": 3.594, "c": 14.903}, "sites": [["Ni", "4e", 0, 0, 0.1655], ["As", "2c", "1/3", "2/3", 0.25], ["Se", "4f", "1/3", "2/3", 0.5896]], "relaxed_in": "r²SCAN+rVV10", "before_relaxation": {"source": "a guess, made by putting other elements into a structure that a learned potential had relaxed, and scaling its cell", "space_group": "P6_3/mmc", "cell": {"a": 3.702, "c": 15.502}, "sites": [["Ni", "4e", 0, 0, 0.1715], ["As", "2c", "1/3", "2/3", 0.25], ["Se", "4f", "1/3", "2/3", 0.5904]]}}, "values": {"formation_energy_eV_per_atom": -0.344, "energy_above_hull_meV_per_atom": 11, "cohesive_energy_eV_per_atom": 4.0, "band_gap_eV": 0.0, "states_at_fermi_level_per_eV_per_atom": 0.43, "unenhanced_sommerfeld_coefficient_mJ_per_K2_per_mol_of_atoms": 1.02, "density_g_per_cm3": 6.98, "volume_Å3_per_atom": 16.67, "magnetic_order": "none", "dimensions_of_bonding": 2, "is_polar": false, "nearest_neighbours_Å": {"Ni–Se": 2.36, "Ni–As": 2.43}, "neighbours": {"Ni": "3 Se at 2.36 Å, 3 As at 2.43 Å and 1 Ni at 2.52 Å [NiSe₃As₃ octahedron, angles 83 to 99°]", "As": "6 Ni at 2.43 Å", "Se": "3 Ni at 2.36 Å"}, "lowest_mixture_of_other_formulas": [{"formula": "NiAsSe", "space_group": "P2_13", "share_of_atoms": 0.467, "formation_energy_eV_per_atom": -0.341, "structure_is_from": "the Materials Project"}, {"formula": "Ni3Se4", "space_group": "Fd-3m", "share_of_atoms": 0.428, "formation_energy_eV_per_atom": -0.378, "structure_is_from": "the Materials Project"}, {"formula": "Ni11As8", "space_group": "P4_12_12", "share_of_atoms": 0.106, "formation_energy_eV_per_atom": -0.325, "structure_is_from": "the Materials Project"}], "energy_above_that_mixture_meV_per_atom": 11}, "notes_on_the_results": {"notes": ["Through its 3 As and 3 Se, Ni shares a face with 1 Ni, edges with 6 Ni, and corners with 6 Ni (Ni–As–Ni 129°).", "The strongest bonds, judged by their lengths, form layers, and the shortest contact between those is Se–Se at 3.38 Å.", "No lower state came from starting with parallel or opposed spins."]}, "run_times": {"relaxation_and_ground_state": ["The learned potential PET-OMat, first guess at the structure, which DFT may not use (10 atoms): 12 s on 4 vCPUs (AMD EPYC).", "r²SCAN+rVV10 single point, 8 runs (10 atoms): from 9 s (363 k-points, light settings) to 24 s (363 k-points, spin-polarised, light settings) on 4 vCPUs (AMD EPYC), summing to 2.1 min.", "r²SCAN+rVV10 single point, 3 runs (spin-polarised, light settings): from 8 s (10 atoms, 363 k-points) to 21 s (20 atoms, 216 k-points) on 16 vCPUs (AMD EPYC), summing to 45 s.", "r²SCAN+rVV10 relaxation, 2 runs (10 atoms): 12 s (300 k-points, 7 steps) and 12 s (784 k-points, 3 steps) on 16 vCPUs (AMD EPYC).", "r²SCAN+rVV10 single point with band energies (10 atoms, 363 k-points, bands at 125 k-points): 10 s on 16 vCPUs (AMD EPYC).", "Together these used 30 vCPU-minutes."]}}